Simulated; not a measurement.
{"formula": "CoPd2S2", "space_group": "Ibam", "property": "orbital make-up of the electronic states", "method": {"name": "r²SCAN, with Löwdin's projections of the states", "program": "our DFT code", "known_error": "In our tests on 61 crystals, our DFT code and VASP agreed within 0.05 eV on a centre and 1 point on a share nine times in ten, but another choice of orbitals often changes a share by 10 to 60% of itself, and typically moves a centre by 0.1 eV, or by 0.3 for an early metal's d and 0.7 for a metal's p."}, "notes": ["Our DFT code projects the states on free atoms' orbitals, made orthogonal by Löwdin's method, and our own script averages over energy, so counts and shares are approximate.", "A shell's centre is the mean energy of the middle 80% of its filled states, over all its element's atoms, and its marks are the means around their 10% and 90% points. Its count includes its share of the bonds, so a formally empty shell has one too.", "Energies are from the Fermi level, and states are counted down to −12 eV, or −17 for S 3p. A shell may have gaps between its marks, so its centre is a mean and needn't be a level. Weight in a distant band can pull a mark far out, and the centre too.", "Densities of states are of both spins, and are converged to about 5%, except beside narrow peaks and in dips. Those at the Fermi level are averaged over about 0.1 eV, so beside a steep edge they take in its tail.", "The rest of the states lies in shells that aren't named, such as most elements' outer s, or in no orbital, as between the atoms. Most metals' empty p shells aren't projected on, so their neighbours' counts and shares take in part of that weight."], "caution": "The crystal's structure or ground state is in some doubt; see the notes after the results.", "structure": {"cell": {"a": 5.784, "b": 10.068, "c": 4.913}, "sites": [["Co", "4a", 0, 0, 0.25], ["Pd", "8j", 0.1168, 0.3795, 0], ["S", "8j", 0.2089, 0.1359, 0]], "relaxed_in": "r²SCAN", "starting_structure": "a calculated one from the Alexandria database"}, "values": {"filled_shells": {"Co 3d": {"electrons_per_atom": 7.8, "centre_eV": -2.42, "lower_mark_eV": -5.4, "upper_mark_eV": -0.8}, "Pd 4d": {"electrons_per_atom": 9.1, "centre_eV": -3.14, "lower_mark_eV": -5.9, "upper_mark_eV": -1.4}, "S 3p": {"electrons_per_atom": 4.4, "centre_eV": -5.55, "lower_mark_eV": -7.4, "upper_mark_eV": -1.6}}, "states_at_the_fermi_level_per_eV_per_atom": 0.48, "mean_states_per_eV_per_atom_in_ranges_from_the_fermi_level": {"−1.5 to 0 eV": 0.7, "−0.3 to 0 eV": 0.38, "0 to 0.3 eV": 0.56, "0 to 1.5 eV": 0.66}, "shares_at_the_fermi_level_percent": {"Co 3d": 34, "Pd 4d": 31, "S 3p": 27, "the rest": 8}, "states_at_the_fermi_level_per_eV_per_atom_of_its_element": {"Co 3d": 0.81, "Pd 4d": 0.38, "S 3p": 0.32}}, "ground_state": {"method": "r²SCAN", "program": "our DFT code", "energy_above_hull_meV_per_atom": 111, "magnetic_order": "antiferromagnetic", "kind_of_order_is_decided_in_this_method": false}, "notes_on_the_results": {"notes": ["Within 1.5 eV of the Fermi level the density of states, per eV and atom and averaged over about 0.1 eV, is highest (1.04) at the lower end of that range. Within 1.5 eV of the Fermi level it is lowest (0.11) at the upper end of that range.", "The remaining notes are on the crystal's structure and ground state.", "The magnetic order is undecided, since the lowest states are too close to rank with confidence. DFT often gives a metal weak moments that the real one lacks, so this one's may not be real."]}, "run_times": {"this_property": ["Our DFT code, r²SCAN single point with density of states (20 atoms, 180 k-points, 1,089-point k-mesh for the density of states, spin-polarised): 3.3 min on 16 vCPUs (AMD EPYC)."]}}